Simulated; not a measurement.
{"formula": "Ca2BN2Cl", "space_group": "Pnma", "property": "large polarons", "method": {"name": "r²SCAN, by Fröhlich's model and Feynman's solution of it, from the band masses, the Born charges and the vibrations at Γ", "program": "dft", "known_error": "In our tests on six simple semiconductors and halides, the electrons' coupling lay within 20% of the value that follows from measurements in five (listed by Devreese, arXiv:cond-mat/0004497) and was half of it in CuCl (whose measured phonon we took from memory), and holes, edges of d or f bands and compounds of Pb, Bi or Po weren't tested."}, "notes": ["Masses are in electron masses, at the polar phonons' energy from each band edge, and α is the Fröhlich coupling. The model leaves out short-range forces, which can trap a carrier whatever its α.", "Here k is in the reciprocal vectors of the cell that is given.", "The remaining notes are on the crystal's structure and ground state.", "The gap in r²SCAN is typically 20 to 30% too narrow, by our tests."], "values": {"electron_frohlich_coupling": 1.86, "electron_polaron_binding_meV": 100, "electron_polaron_mass_m_e": 0.65, "hole_frohlich_coupling": null, "hole_polaron_binding_meV": null, "hole_polaron_mass_m_e": null, "mean_longitudinal_polar_phonon_meV": 52}, "structure": {"cell": {"a": 11.639, "b": 3.889, "c": 8.989}, "sites": [["Ca", "4c", 0.0898, 0.25, 0.1091], ["Ca", "4c", 0.17, 0.25, 0.5502], ["B", "4c", 0.3346, 0.25, 0.3185], ["N", "4c", 0.2871, 0.25, 0.1837], ["N", "4c", 0.3775, 0.25, 0.4575], ["Cl", "4c", 0.4387, 0.25, 0.8471]], "relaxed_in": "r²SCAN", "starting_structure": "a measured one from the Crystallography Open Database"}, "ground_state": {"method": "r²SCAN", "program": "dft", "energy_above_hull_meV_per_atom": 0, "magnetic_order": "none"}, "notes_on_the_results": {"notes": ["ε∞ is 3.50 and ε₀ is 8.35, and 1/ε∞ − 1/ε₀, as a mean over directions, is 0.166. The longitudinal polar modes that screen most lie between 27 and 78 meV.", "Electrons, at Γ: the conductivity mass is 0.45, and α uses ⟨√m⟩² = 0.45. Summed over the polar modes, α is 1.86, and with a mean phonon of 52 meV the length √(ħ/2mω) is 12.7 Å. The polaron is bound by 99.6 meV, and its mass is 0.65.", "Holes, at the zone-boundary point k = (0, 0.5, 0.5): the conductivity mass is 2.2, and α uses ⟨√m⟩² = 2.6, over 2 bands. Summed over the polar modes, α is 4.48, and with a mean phonon of 52 meV the length √(ħ/2mω) is 5.2 Å. The polaron is bound by 250 meV, and its mass is 12. With the band's anisotropy, the coupling is taken to add to the polaron's mass as α = 5.60 would in a round band. The bands' mixing, which is left out, would make the polaron heavier. By direction and band, the masses run from about 1.1 to 7.6 or more, so one mass stands for them only roughly. The polaron's mass is unsure, since at so strong a coupling it rises steeply with any error in α, and the carrier may trap itself. None of these numbers for the holes counts as a value, since in r²SCAN another valley at Γ, or a flat stretch of the band, lies within 0.05 eV of their edge, and the model leaves that out."]}, "run_times": {"this_property": ["r²SCAN DFPT Γ-point phonons, permittivity and Born charges with their ground state (24 atoms, 24 k-points, further k-points of its own for the field's response): 36 s on 16 vCPUs (AMD EPYC).", "r²SCAN single point with band energies, 2 runs (24 atoms, 24 k-points, bands at 56 k-points): 8 to 9 s each on 16 vCPUs (AMD EPYC).", "r²SCAN single point with band energies, 2 runs (24 atoms, 24 k-points, bands at 4 k-points): 19 to 27 s each on 4 vCPUs (Intel Xeon).", "Together these used 17 vCPU-minutes."]}}